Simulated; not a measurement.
{"formula": "MgF2", "space_group": "Pa-3", "property": "lattice thermal conductivity", "of": {"temperature_K": 600}, "method": {"name": "the phonons' Boltzmann equation with three-phonon, four-phonon and isotope scattering, and wave-like tunnelling between branches, on forces from r²SCAN", "program": "The DFT code, phono3py 4.13 and FourPhonon 1.3, with our own scripts for the force constants", "known_error": "In our test of r²SCAN near 300 K on 7 crystals with such strongly damped phonons, it was typically a factor of 1.4 from the measured value, and mostly too low."}, "notes": ["The conductivity is a mean over directions, for the perfect lattice as it is at 0 K, whether or not that survives to this temperature.", "The force constants were fitted to the forces in 62 randomly displaced supercells, with Born charges found by perturbation theory with r²SCAN.", "The strongest bonds set the cubic forces' share, which says little of a loosely held atom.", "The carriers' medians are weighted by the heat that each mode carries, and that of the free path needn't be the product of the other two. These medians follow whichever modes still carry the heat, so more scattering can raise them.", "Branches are counted from the lowest at each wavevector.", "The phonons' mesh has 729 wavevectors, and a listed mode's share of the heat is that of all its equivalent wavevectors together. The modes nearest Γ also stand for the longer waves that the mesh misses, so their shares, and those of the lowest frequencies, depend on the mesh.", "Tunnelling between branches is in the conductivity, and is left out of the shares of the heat and of the medians.", "The grains' walls are taken to scatter every phonon.", "Wavevectors q are in the reciprocal axes of the conventional cell.", "The remaining notes are on the crystal's structure and ground state.", "A real form can lie above another if it is made at high pressure or temperature. DFT can also misrank two forms, as r²SCAN puts rutile above anatase, and hcp Co above bcc.", "The gap of a halide in r²SCAN is typically 25 to 35% too narrow, by our tests."], "caution": "Some of these results are doubtful; see the notes after them.", "structure": {"cell": {"a": 4.936}, "sites": [["Mg", "4a", 0, 0, 0], ["F", "8c", 0.341, 0.341, 0.341]], "relaxed_in": "r²SCAN", "starting_structure": "a calculated one from the Materials Project"}, "values": {"conductivity_W_per_m_K": 5.1, "isotopically_pure_conductivity_W_per_m_K": 5.1, "conductivity_in_100_nm_grains_W_per_m_K": 4.7, "frequency_below_which_heat_is_carried_in_100_nm_grains_cm-1": {"50%": 154, "90%": 378}, "percent_of_heat_by_the_lowest_three_branches_in_100_nm_grains": 48, "lattice_thermal_diffusivity_mm2_per_s": 1.3, "isochoric_heat_capacity_MJ_per_m3_K": 3.91, "heat_carriers": {"median_free_path_nm": 3.4, "median_speed_km_per_s": 3.3, "median_lifetime_ps": 1.2, "percent_of_heat_capacity_that_carries_half_the_heat": 4.1}, "frequency_below_which_heat_is_carried_cm-1": {"50%": 142, "90%": 371}, "percent_of_heat_by_frequency_cm-1": {"0 to 50": 9, "50 to 100": 23, "100 to 150": 20, "150 to 200": 15, "200 to 250": 9, "250 to 300": 8, "300 to 350": 5, "350 to 400": 5, "400 to 450": 3, "over 450": 4}, "percent_of_heat_by_branch": {"1": 15, "2": 18, "3": 19, "4": 4, "5": 4, "6": 3, "7 to 36": 37}, "modes_that_carry_the_most_heat": [{"branch": 3, "at": "q = (1/9, 0, 0)", "equivalent_wavevectors": 6, "frequency_cm-1": 57, "speed_km_per_s": 7.6, "lifetime_ps": 7.4, "percent_of_heat": 5.6}, {"branch": 3, "at": "q = (1/9, 1/9, 0)", "equivalent_wavevectors": 12, "frequency_cm-1": 79, "speed_km_per_s": 7.2, "lifetime_ps": 3.0, "percent_of_heat": 3.6}, {"branch": 2, "at": "q = (1/9, 1/9, 0)", "equivalent_wavevectors": 12, "frequency_cm-1": 46, "speed_km_per_s": 4.2, "lifetime_ps": 8.0, "percent_of_heat": 3.2}, {"branch": 2, "at": "q = (1/9, 0, 0)", "equivalent_wavevectors": 6, "frequency_cm-1": 32, "speed_km_per_s": 4.2, "lifetime_ps": 8.9, "percent_of_heat": 2.1}, {"branch": 1, "at": "q = (1/9, 1/9, 0)", "equivalent_wavevectors": 12, "frequency_cm-1": 45, "speed_km_per_s": 4.2, "lifetime_ps": 4.7, "percent_of_heat": 1.9}, {"branch": 1, "at": "q = (1/9, 0, 0)", "equivalent_wavevectors": 6, "frequency_cm-1": 32, "speed_km_per_s": 4.1, "lifetime_ps": 8.2, "percent_of_heat": 1.8}, {"branch": 3, "at": "q = (2/9, 0, 1/9)", "equivalent_wavevectors": 12, "frequency_cm-1": 123, "speed_km_per_s": 6.7, "lifetime_ps": 1.9, "percent_of_heat": 1.5}, {"branch": 3, "at": "q = (1/9, 1/9, 1/9)", "equivalent_wavevectors": 8, "frequency_cm-1": 97, "speed_km_per_s": 7.1, "lifetime_ps": 2.1, "percent_of_heat": 1.4}], "heat_capacity_weighted_anharmonic_linewidth_percent_of_frequency": 4.1, "cubic_forces_at_classical_thermal_displacements_percent_of_harmonic": 23, "four_phonon_percent_of_heat_carrying_phonons_scattering": 13, "tunnelling_percent_of_conductivity": 22}, "ground_state": {"method": "r²SCAN", "program": "dft", "energy_above_hull_meV_per_atom": 57, "magnetic_order": "none"}, "notes_on_the_results": {"notes": ["The conductivity would be 13% higher without four-phonon scattering, and 1% lower in the relaxation-time approximation.", "Our own correction for the longest sound waves, which phono3py's mesh samples poorly, gives 6% of the conductivity.", "Tunnelling isn't calculated again for the mean values without four-phonon scattering, with one isotope of each element and in grains, but is held at 1.1 W/(m K).", "By the fitted force constants, the lowest optical mode at Γ is 125 cm⁻¹, with 71% of its kinetic energy on F and 29% on Mg; and the lowest mode of the waves that double the cell, at X, is 118 cm⁻¹, moving the atoms mostly across the wavevector, with 72% of its kinetic energy on F and 28% on Mg.", "At 600 K its phonons are strongly damped. Heat then also shifts their frequencies, which is left out, and can change the value by a third or more.", "A separate calculation of its harmonic spectrum, by frozen waves, found no imaginary mode at its own wavevectors.", "The remaining notes are on the crystal's structure and ground state.", "The crystal lies 57 meV per atom above another structure of this formula, one from the Materials Project in space group P4_2/mnm."]}, "run_times": {"this_property": ["Drawing of randomly displaced supercells: 1 s on 4 vCPUs (AMD EPYC).", "r²SCAN single point, 26 runs (60 atoms): from 6 s (2×2×2 k-mesh) to 13 s (12 k-points) on 16 vCPUs, summing to 3.8 min.", "r²SCAN single point, 40 runs: from 8 s (36 atoms, 2×2×2 k-mesh) to 39 s (48 atoms, 12 k-points) on 4 vCPUs (AMD EPYC), summing to 10 min.", "r²SCAN DFPT permittivity and Born charges with their ground state (12 atoms, 5×5×5 k-mesh, further k-points of its own for the field's response): 5 s on 16 vCPUs (AMD EPYC).", "phono3py and FourPhonon, phonon Boltzmann transport with three-phonon scattering and randomly sampled four-phonon processes, after a fit of force constants to given forces (12 atoms, 729 three-phonon q-points): 1.8 min on 16 vCPUs (AMD EPYC).", "Together these used 2.2 vCPU-hours."]}}